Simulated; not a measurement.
{"formula": "FeCoSn2", "space_group": "P2/m", "property": "magnetic ground state among collinear orders", "method": {"name": "r²SCAN", "program": "dft", "known_error": "On metals of V to Ni other than oxides and halides in our tests, it told rightly whether a magnet has a net moment or is an antiferromagnet in 82 of 96, made strong magnets' net moments 14% too large on average, and gave moments to 13 of 22 that have no magnetic order. Its competing phases and elements may have used one too. Put on one zero, their energies agreed within 0.13 meV per atom in nine of ten, but about one magnetic run in fifty ended in another state."}, "notes": ["The moments are spins alone, and a site's is that within a sphere whose radius is about 0.4 of its atom's shortest bond.", "A label such as Fe1 counts that element's sites, in the structure's order.", "The values with spin–orbit coupling rest on a further run, with no atom moved and the spins started along c. All the others leave it out.", "r²SCAN puts the magnetic metals Cr, Fe and Co too low in energy beside many of their compounds, so one that has been made can seem unstable, most of all where that element is among its competing phases. r²SCAN puts grey tin, the reference for Sn, about 0.1 eV per atom too far below white tin, the metal (against the real difference in Mehl et al., arXiv:2010.07168). So a metal's formation energy can be about 0.1 eV too high for each Sn atom, as our fit to measured intermetallics also finds, with a wide scatter. That changes its energy above the hull only where elemental Sn is a competing phase.", "r²SCAN can give a metal moments that are too large, or that the real one lacks, and can choose the wrong order."], "caution": "Some of these results are doubtful; see the notes after them.", "structure": {"cell": {"a": 5.176, "b": 4.36, "c": 9.415, "beta": 92.11}, "sites": [["Fe", "1a", 0, 0, 0], ["Fe", "1c", 0, 0, 0.5], ["Fe", "1d", 0.5, 0, 0], ["Co", "1g", 0.5, 0, 0.5], ["Co", "2m", 0.225, 0, 0.7443], ["Sn", "2m", 0.2703, 0, 0.2501], ["Sn", "2n", 0.2444, 0.5, 0.9079], ["Sn", "2n", 0.2599, 0.5, 0.586]], "relaxed_in": "r²SCAN", "starting_structure": "a calculated one from the Materials Project"}, "values": {"magnetic_order": "antiferromagnetic", "kind_of_order_is_decided_in_this_method": true, "net_moment_μB_per_formula_unit": 0.0, "site_moments_μB": {"Fe1": [2.56, -2.56], "Fe2": [2.83, -2.83], "Fe3": [2.45, -2.45], "Co1": [1.03, -1.03], "Co2": [1.22, -1.22]}, "with_spin_orbit": {"sizes_of_spin_moments_μB": {"Fe": {"from": 2.47, "to": 2.83}, "Co": {"from": 1.04, "to": 1.2}}}, "without_it_on_the_same_k_points": {"sizes_of_spin_moments_μB": {"Fe": {"from": 2.47, "to": 2.84}, "Co": {"from": 1.04, "to": 1.2}}}, "list_of_orders": [{"order": "the ground state's order (spins opposed in none of the Co2–Fe2 pairs at 2.60 Å, all of the Co2–Fe1 pairs at 2.62 Å and all of the Fe1–Fe1 pairs at 4.44 Å)", "energy_meV_per_magnetic_atom": -0.9}, {"order": "spins opposed in none of the Co2–Fe2 pairs at 2.60 Å, none of the Co2–Fe1 pairs at 2.62 Å and all of the Fe1–Fe1 pairs at 4.44 Å", "energy_meV_per_magnetic_atom": -0.3}, {"order": "parallel spins", "energy_meV_per_magnetic_atom": 0}, {"order": "spins opposed in all of the Co2–Fe2 pairs at 2.60 Å, none of the Co2–Fe1 pairs at 2.62 Å and all of the Fe1–Fe1 pairs at 4.44 Å", "energy_meV_per_magnetic_atom": 21}]}, "ground_state": {"method": "r²SCAN", "program": "dft", "energy_above_hull_meV_per_atom": 178}, "notes_on_the_results": {"notes": ["By their coarse meshes of k-points, the list's energies can be several meV off.", "Spins are parallel out to 2.59 Å, and opposed in all of the Co2–Fe1 pairs at 2.71 Å and in none of the Co1–Co2 pairs at 2.75 Å.", "This is the lowest state found from 32 collinear starts. The list's distances and energies, per Fe or Co atom, are from rougher runs with fewer k-points, on the structure relaxed from parallel spins. With the two compared states relaxed and with the full k-points, this state lies 23 meV per Fe or Co atom below parallel spins. The list leaves out further states, from +28 up.", "This order ends lower than in the list, after a relaxation that strains the crystal by up to 1.7% and shifts atoms by up to 0.09 Å."]}}